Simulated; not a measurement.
{"series": "Capture at the (+1/0) level of defects on a site of La in hexagonal La₂O₃", "what_changes": "the atom that is put in", "about": "These values are gathered from the members' own records, and the series may have further members that aren't given here. A pair of members is compared in the methods that have both. The methods disagree on it if two put it in opposite orders, each by more than any stated margin, and it's otherwise too close to tell if one is within that margin. Signs are counted likewise. A percentage is null where the mean size is within the margin. Agreement between methods doesn't show that they're right.", "quantities": [{"quantity": "the level above the valence band, in eV", "methods_and_checks": ["DFT, in supercells of 120 to 224 sites, with the screened hybrid HSE06, r²SCAN with 1/ε∞ of exact exchange (DD-r²SCAN), the middle-range hybrid HISS and plain r²SCAN. Each has its own band edges and its own curves, along the line between the two charges' minima. A small v is a vacancy. HSE06's levels passed their lab check, missing 55 measured ones, mostly in Si, Ge and GaN, by 0.13 eV on average (10% of the gap), while HISS's and r²SCAN's failed it. HSE06's differences within a host missed by 0.14 eV, nearly their own mean size, its only three in oxides were about 0.4 eV too shallow, and no gate oxide or silicon nitride was checked."], "members": [{"member": "C_La", "note": "0 is never the stable charge.", "HSE06": 4.73, "DD-r²SCAN": 5.2, "HISS": 5.37, "r²SCAN": 3.94}, {"member": "Al_La", "note": "Its own record has further notes.", "HSE06": 0.7, "DD-r²SCAN": 1.25, "r²SCAN": 0.09}, {"member": "Si_La", "note": "0 is never the stable charge. Its own record has further notes.", "HSE06": 4.74, "DD-r²SCAN": 5.23, "HISS": 5.38, "r²SCAN": 3.96}, {"member": "Sc_La", "note": "Its own record has further notes. It's outside the gap in r²SCAN.", "DD-r²SCAN": 1.1, "HISS": 1.12, "r²SCAN": -0.04}, {"member": "Ti_La", "HSE06": 4.08, "DD-r²SCAN": 4.43, "HISS": 4.25, "r²SCAN": 3.61}, {"member": "V_La", "HSE06": 3.03, "DD-r²SCAN": 3.27, "HISS": 3.17, "r²SCAN": 2.57}, {"member": "Cr_La", "HSE06": 2.86, "DD-r²SCAN": 3.08, "HISS": 3.01, "r²SCAN": 2.47}, {"member": "Fe_La", "note": "Its own record has further notes.", "HSE06": 0.69, "DD-r²SCAN": 1.23, "HISS": 1.25, "r²SCAN": 0.06}, {"member": "Co_La", "HSE06": 1.01, "DD-r²SCAN": 1.38, "HISS": 1.04}, {"member": "Ni_La", "note": "Its own record has further notes. The search for starts, in HSE06 or r²SCAN, met a state well under its own lowest Ni_La(+1), at this charge or another, in which the host had rearranged further or another defect had formed. That state wasn't taken as a start.", "HSE06": 0.7, "DD-r²SCAN": 1.24, "r²SCAN": 0.22}, {"member": "Cu_La", "note": "Its own record has further notes. In Cu_La(+1), Cu has left its site. In Cu_La(0), Cu has left its site. The search for starts, in HSE06 or r²SCAN, met a state well under its own lowest Cu_La(+1), at this charge or another, in which the host had rearranged further or another defect had formed. That state wasn't taken as a start.", "HSE06": 0.66, "DD-r²SCAN": 1.2, "HISS": 1.23, "r²SCAN": 0.05}, {"member": "Zn_La", "note": "Its own record has further notes. The search for starts, in HSE06 or r²SCAN, met a state well under its own lowest Zn_La(+1), at this charge or another, in which the host had rearranged further or another defect had formed. That state wasn't taken as a start. The search for starts, in HSE06 or r²SCAN, met a state well under its own lowest Zn_La(0), at this charge or another, in which the host had rearranged further or another defect had formed. That state wasn't taken as a start.", "HSE06": 0.64, "DD-r²SCAN": 1.18, "HISS": 1.2}, {"member": "Ge_La", "note": "0 is never the stable charge.", "HSE06": 4.03, "DD-r²SCAN": 4.53, "HISS": 4.74, "r²SCAN": 3.18}, {"member": "Sr_La", "note": "Its own record has further notes. The search for starts, in HSE06 or r²SCAN, met a state well under its own lowest Sr_La(+1), at this charge or another, in which the host had rearranged further or another defect had formed. That state wasn't taken as a start. The search for starts, in HSE06 or r²SCAN, met a state well under its own lowest Sr_La(0), at this charge or another, in which the host had rearranged further or another defect had formed. That state wasn't taken as a start."}, {"member": "Y_La", "note": "Its own record has further notes.", "HSE06": 0.46}, {"member": "Zr_La", "note": "Its own record has further notes.", "HSE06": 4.74, "DD-r²SCAN": 5.25, "HISS": 5.4, "r²SCAN": 4.0}, {"member": "Sb_La", "note": "+1 is never the stable charge.", "HSE06": 1.8, "DD-r²SCAN": 2.35, "HISS": 2.38, "r²SCAN": 1.16}, {"member": "Hf_La", "note": "Its own record has further notes. The carrier lies on a few of the host's atoms, with much of it far from the defect. So this is probably the host's own polaron, held at most by the defect's charge and strain.", "HSE06": 4.69, "DD-r²SCAN": 5.2, "HISS": 5.35, "r²SCAN": 3.93}, {"member": "Bi_La", "note": "+1 is never the stable charge. Its own record has further notes.", "HSE06": 0.85, "DD-r²SCAN": 1.3, "r²SCAN": 0.34}]}, {"quantity": "the mean of the two charges' relaxation energies, in eV", "methods_and_checks": ["DFT, in supercells of 120 to 224 sites, with the screened hybrid HSE06, r²SCAN with 1/ε∞ of exact exchange (DD-r²SCAN), the middle-range hybrid HISS and plain r²SCAN. Each has its own band edges and its own curves, along the line between the two charges' minima. A small v is a vacancy. These missed their lab check: 20 in HSE06, mostly in GaN, were too large by 0.17 eV on average (53% of their mean), as an offset and not a factor, though changes within a host were good to 28%."], "members": [{"member": "C_La", "note": "0 is never the stable charge. HSE06's, DD-r²SCAN's, HISS's and r²SCAN's rest on an extended curve.", "DD-r²SCAN": 1.09, "HISS": 1.14, "r²SCAN": 0.93}, {"member": "Al_La", "note": "Its own record has further notes. HSE06's and r²SCAN's rest on an extended curve.", "HSE06": 1.09, "HISS": 1.22}, {"member": "Si_La", "note": "0 is never the stable charge. Its own record has further notes. HSE06's, DD-r²SCAN's, HISS's and r²SCAN's rest on an extended curve.", "HSE06": 0.98, "DD-r²SCAN": 1.04, "HISS": 1.04, "r²SCAN": 0.88}, {"member": "Sc_La", "note": "Its own record has further notes. HSE06's and r²SCAN's rest on an extended curve.", "HSE06": 1.01, "DD-r²SCAN": 1.08}, {"member": "Ti_La", "note": "HSE06's and r²SCAN's rest on an extended curve.", "HSE06": 1.46, "DD-r²SCAN": 1.51, "HISS": 1.62, "r²SCAN": 1.17}, {"member": "V_La", "HSE06": 1.42, "DD-r²SCAN": 1.46, "HISS": 1.55, "r²SCAN": 1.21}, {"member": "Cr_La", "HSE06": 1.64, "HISS": 1.79, "r²SCAN": 1.4}, {"member": "Fe_La", "note": "Its own record has further notes. HSE06's and r²SCAN's rest on an extended curve.", "HSE06": 1.06, "DD-r²SCAN": 1.12, "HISS": 1.19}, {"member": "Co_La", "HSE06": 1.09, "DD-r²SCAN": 1.13, "HISS": 1.17}, {"member": "Ni_La", "note": "Its own record has further notes. HSE06's and r²SCAN's rest on an extended curve.", "HSE06": 1.06, "DD-r²SCAN": 1.13, "HISS": 1.2, "r²SCAN": 0.59}, {"member": "Cu_La", "note": "Its own record has further notes. In Cu_La(+1), Cu has left its site. In Cu_La(0), Cu has left its site. HSE06's and r²SCAN's rest on an extended curve.", "DD-r²SCAN": 1.12, "HISS": 1.19, "r²SCAN": 0.54}, {"member": "Zn_La", "note": "Its own record has further notes. HSE06's and DD-r²SCAN's rest on an extended curve.", "DD-r²SCAN": 1.12, "HISS": 1.18}, {"member": "Ge_La", "note": "0 is never the stable charge. HSE06's, DD-r²SCAN's, HISS's and r²SCAN's rest on an extended curve.", "HSE06": 1.8, "DD-r²SCAN": 1.88, "HISS": 2.09, "r²SCAN": 1.65}, {"member": "Sr_La", "note": "Its own record has further notes. HSE06's and DD-r²SCAN's rest on an extended curve.", "HSE06": 1.04, "DD-r²SCAN": 1.1, "HISS": 1.14}, {"member": "Y_La", "note": "Its own record has further notes. HSE06's rests on an extended curve.", "HSE06": 1.23}, {"member": "Zr_La", "note": "Its own record has further notes. HSE06's, DD-r²SCAN's, HISS's and r²SCAN's rest on an extended curve.", "DD-r²SCAN": 1.13, "r²SCAN": 0.88}, {"member": "Sb_La", "note": "+1 is never the stable charge.", "HSE06": 1.18, "DD-r²SCAN": 1.23, "HISS": 1.32, "r²SCAN": 1.02}, {"member": "Hf_La", "note": "Its own record has further notes. The carrier lies on a few of the host's atoms, with much of it far from the defect. So this is probably the host's own polaron, held at most by the defect's charge and strain. HSE06's, DD-r²SCAN's, HISS's and r²SCAN's rest on an extended curve.", "HSE06": 0.96, "DD-r²SCAN": 1.02, "HISS": 1.02, "r²SCAN": 0.8}, {"member": "Bi_La", "note": "+1 is never the stable charge. Its own record has further notes. r²SCAN's rests on an extended curve.", "DD-r²SCAN": 0.92, "HISS": 1.02, "r²SCAN": 0.68}]}, {"quantity": "the classical barrier to capturing an electron, in eV, where the level is in the gap and the curves give one under 2.5", "methods_and_checks": ["DFT, in supercells of 120 to 224 sites, with the screened hybrid HSE06, r²SCAN with 1/ε∞ of exact exchange (DD-r²SCAN), the middle-range hybrid HISS and plain r²SCAN. Each has its own band edges and its own curves, along the line between the two charges' minima. A small v is a vacancy. These missed their lab check: half of 16 in HSE06 were 0.12 to 2.3 eV where the measured activation energy is under 0.09, so a high one doesn't show that the real capture is slow."], "members": [{"member": "C_La", "note": "0 is never the stable charge. HSE06's, DD-r²SCAN's, HISS's and r²SCAN's rest on an extended curve.", "HSE06": 0.07, "DD-r²SCAN": 0.01, "HISS": 0.08}, {"member": "Al_La", "note": "Its own record has further notes. HSE06's is over 2.5."}, {"member": "Si_La", "note": "0 is never the stable charge. Its own record has further notes. HSE06's, DD-r²SCAN's, HISS's and r²SCAN's rest on an extended curve.", "HSE06": 0.05, "DD-r²SCAN": 0.01, "HISS": 0.06}, {"member": "Sc_La", "note": "Its own record has further notes. HSE06's is over 2.5."}, {"member": "Ti_La", "note": "HSE06's, DD-r²SCAN's and r²SCAN's rest on an extended curve.", "HSE06": 0.01, "DD-r²SCAN": 0.0, "HISS": 0.0, "r²SCAN": 0.05}, {"member": "V_La", "note": "DD-r²SCAN's and r²SCAN's rest on an extended curve.", "r²SCAN": 0.06}, {"member": "Cr_La", "note": "HSE06's, DD-r²SCAN's, HISS's and r²SCAN's rest on an extended curve.", "HSE06": 0.09, "r²SCAN": 0.04}, {"member": "Fe_La", "note": "Its own record has further notes. HSE06's is over 2.5."}, {"member": "Co_La", "note": "HSE06's is over 2.5. r²SCAN's rests on an extended curve."}, {"member": "Ni_La", "note": "Its own record has further notes. HSE06's is over 2.5."}, {"member": "Cu_La", "note": "Its own record has further notes. In Cu_La(+1), Cu has left its site. In Cu_La(0), Cu has left its site. HSE06's is over 2.5."}, {"member": "Zn_La", "note": "Its own record has further notes. HSE06's and HISS's rest on an extended curve."}, {"member": "Ge_La", "note": "0 is never the stable charge. HSE06's, DD-r²SCAN's, HISS's and r²SCAN's rest on an extended curve.", "HSE06": 0.03, "DD-r²SCAN": 0.01, "r²SCAN": 0.04}, {"member": "Sr_La", "note": "Its own record has further notes. HSE06's is over 2.5."}, {"member": "Y_La", "note": "Its own record has further notes."}, {"member": "Zr_La", "note": "Its own record has further notes. HSE06's, DD-r²SCAN's, HISS's and r²SCAN's rest on an extended curve.", "HSE06": 0.06, "DD-r²SCAN": 0.02, "HISS": 0.08}, {"member": "Sb_La", "note": "+1 is never the stable charge."}, {"member": "Hf_La", "note": "Its own record has further notes. The carrier lies on a few of the host's atoms, with much of it far from the defect. So this is probably the host's own polaron, held at most by the defect's charge and strain. HSE06's, DD-r²SCAN's, HISS's and r²SCAN's rest on an extended curve.", "HSE06": 0.04, "DD-r²SCAN": 0.0, "HISS": 0.05, "r²SCAN": 0.07}, {"member": "Bi_La", "note": "+1 is never the stable charge. Its own record has further notes. HSE06's is over 2.5."}]}, {"quantity": "the classical barrier to capturing a hole, in eV, where the level is in the gap and the curves give one under 2.5", "methods_and_checks": ["DFT, in supercells of 120 to 224 sites, with the screened hybrid HSE06, r²SCAN with 1/ε∞ of exact exchange (DD-r²SCAN), the middle-range hybrid HISS and plain r²SCAN. Each has its own band edges and its own curves, along the line between the two charges' minima. A small v is a vacancy. These missed their lab check: half of 16 in HSE06 were 0.12 to 2.3 eV where the measured activation energy is under 0.09, so a high one doesn't show that the real capture is slow."], "members": [{"member": "C_La", "note": "0 is never the stable charge. HSE06's is over 2.5."}, {"member": "Al_La", "note": "Its own record has further notes. HSE06's, DD-r²SCAN's, HISS's and r²SCAN's rest on an extended curve.", "HSE06": 0.03, "DD-r²SCAN": 0.01, "HISS": 0.0}, {"member": "Si_La", "note": "0 is never the stable charge. Its own record has further notes. HSE06's is over 2.5."}, {"member": "Sc_La", "note": "Its own record has further notes. HSE06's and DD-r²SCAN's rest on an extended curve.", "HSE06": 0.04, "DD-r²SCAN": 0.0, "HISS": 0.0}, {"member": "Ti_La"}, {"member": "V_La", "note": "HSE06's, DD-r²SCAN's, HISS's and r²SCAN's rest on an extended curve."}, {"member": "Cr_La", "note": "HSE06's, DD-r²SCAN's and r²SCAN's rest on an extended curve."}, {"member": "Fe_La", "note": "Its own record has further notes. HSE06's, DD-r²SCAN's, HISS's and r²SCAN's rest on an extended curve.", "HSE06": 0.02, "DD-r²SCAN": 0.01, "HISS": 0.0}, {"member": "Co_La", "HSE06": 0.0, "DD-r²SCAN": 0.02, "HISS": 0.0, "r²SCAN": 0.0}, {"member": "Ni_La", "note": "Its own record has further notes. HSE06's, DD-r²SCAN's, HISS's and r²SCAN's rest on an extended curve.", "HSE06": 0.02, "DD-r²SCAN": 0.01, "HISS": 0.0, "r²SCAN": 0.05}, {"member": "Cu_La", "note": "Its own record has further notes. In Cu_La(+1), Cu has left its site. In Cu_La(0), Cu has left its site. HSE06's, DD-r²SCAN's, HISS's and r²SCAN's rest on an extended curve.", "HSE06": 0.03, "DD-r²SCAN": 0.01, "HISS": 0.0, "r²SCAN": 0.09}, {"member": "Zn_La", "note": "Its own record has further notes. HSE06's, DD-r²SCAN's and HISS's rest on an extended curve.", "HSE06": 0.03, "DD-r²SCAN": 0.0, "HISS": 0.0}, {"member": "Ge_La", "note": "0 is never the stable charge."}, {"member": "Sr_La", "note": "Its own record has further notes. HSE06's and DD-r²SCAN's rest on an extended curve.", "HSE06": 0.09, "DD-r²SCAN": 0.01, "HISS": 0.01}, {"member": "Y_La", "note": "Its own record has further notes. HSE06's rests on an extended curve.", "HSE06": 0.09}, {"member": "Zr_La", "note": "Its own record has further notes. HSE06's is over 2.5."}, {"member": "Sb_La", "note": "+1 is never the stable charge. DD-r²SCAN's and r²SCAN's rest on an extended curve.", "r²SCAN": 0.02}, {"member": "Hf_La", "note": "Its own record has further notes. The carrier lies on a few of the host's atoms, with much of it far from the defect. So this is probably the host's own polaron, held at most by the defect's charge and strain. HSE06's is over 2.5."}, {"member": "Bi_La", "note": "+1 is never the stable charge. Its own record has further notes. HSE06's, DD-r²SCAN's, HISS's and r²SCAN's rest on an extended curve.", "HSE06": 0.0, "DD-r²SCAN": 0.08, "HISS": 0.04, "r²SCAN": 0.03}]}]}